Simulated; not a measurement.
{"material": "amorphous In₆₁Al₃₉ oxide", "nominal_atomic_percent": {"Al": 15.6, "In": 24.4, "O": 60.0}, "how_its_cells_were_made": "The learned potential PET-MAD-S 1.6 cooled 6 melts of about 100 atoms (starting temperature 3200 to 3800 K) at 70 to 83 K/ps, with its pressure corrected to DFT's, to 45% of their starting temperature, and then to 300 K in a few ps. VASP, in r²SCAN+rVV10 without spin, then relaxed each glass's atoms and volume at 0 K. Springs kept the hot anions from pairing. So fast a quench leaves more disorder than a real glass has, and the composition may really crystallise or unmix.", "cell": "Number 2 of 6. One cell's values scatter about the glass's.", "atoms_in_the_cell": {"Al": 15, "In": 25, "O": 60}, "structure": {"method": "A learned potential's quench, last relaxed in r²SCAN+rVV10 by our DFT code.", "cubic_cell_side_angstrom": 10.848, "positions_angstrom": {"Al": [[7.5, 9.77, 2.97], [10.48, 2.7, 6.9], [5.46, 6.05, 1.31], [9.46, 3.74, 4.32], [3.76, 0.07, 8.51], [3.16, 1.12, 0.42], [5.62, 2.99, 1.08], [10.34, 10.36, 1.55], [6.92, 0.7, 8.38], [3.01, 6.8, 3.33], [1.79, 1.14, 3.15], [8.56, 0.83, 5.34], [8.09, 4.96, 6.5], [5.83, 10.59, 6.12], [7.89, 0.78, 0.43]], "In": [[1.17, 4.38, 3.36], [8.58, 6.6, 0.99], [3.61, 9.73, 3.67], [8.6, 3.32, 9.23], [7.07, 6.74, 8.98], [0.31, 0.52, 8.95], [2.04, 3.2, 8.98], [5.22, 3.54, 7.99], [4.56, 4.37, 4.35], [10.72, 5.69, 9.66], [0.71, 10.08, 5.96], [4.58, 9.06, 0.61], [10.49, 7.58, 3.68], [9.13, 9.05, 9.67], [10.75, 2.66, 0.96], [1.52, 8.31, 8.18], [3.61, 6.62, 9.26], [5.62, 1.09, 3.16], [2.67, 2.11, 6.1], [1.4, 7.75, 0.87], [8.37, 8.62, 6.08], [1.22, 5.83, 6.25], [3.18, 4.48, 0.66], [7.51, 6.32, 4.02], [4.77, 7.39, 6.22]], "O": [[4.91, 7.12, 0.06], [2.62, 10.01, 7.54], [2.53, 8.41, 10.03], [10.72, 9.57, 8.03], [7.87, 4.26, 4.84], [9.68, 1.76, 8.24], [3.72, 4.47, 9.16], [0.88, 1.21, 6.82], [3.22, 0.62, 2.14], [4.08, 2.6, 0.32], [8.58, 5.32, 10.05], [8.44, 6.57, 5.89], [1.95, 5.88, 10.61], [9.54, 10.25, 5.49], [10.1, 3.47, 2.75], [4.04, 5.64, 2.31], [6.76, 6.7, 2.16], [9.36, 4.12, 7.36], [7.58, 7.96, 10.66], [2.12, 2.55, 4.16], [5.28, 3.1, 2.87], [10.74, 4.83, 4.96], [5.65, 5.98, 4.98], [0.57, 7.95, 5.48], [0.36, 0.92, 2.13], [0.3, 6.62, 7.95], [10.43, 10.36, 10.65], [7.34, 0.65, 6.62], [5.26, 7.36, 8.23], [6.8, 4.96, 7.73], [1.78, 3.37, 1.63], [7.68, 10.79, 9.75], [8.89, 2.2, 0.18], [0.19, 8.94, 2.21], [5.38, 10.76, 7.85], [8.18, 8.25, 8.06], [8.3, 8.46, 3.81], [3.59, 7.92, 4.58], [9.6, 2.25, 5.34], [4.03, 10.73, 10.31], [1.7, 1.46, 10.28], [0.18, 3.68, 9.92], [5.73, 9.81, 2.42], [10.35, 7.41, 10.78], [2.7, 5.39, 4.57], [8.54, 10.44, 1.65], [4.48, 3.22, 6.06], [9.33, 6.1, 2.83], [5.83, 4.58, 0.47], [7.45, 0.42, 4.0], [6.68, 2.37, 8.88], [4.67, 0.35, 4.92], [1.35, 6.5, 2.68], [2.86, 6.85, 7.23], [3.48, 1.82, 8.14], [1.86, 10.68, 4.34], [1.28, 3.69, 7.08], [3.18, 8.35, 2.06], [6.22, 8.94, 5.77], [6.46, 1.46, 1.18]]}}, "density": {"method": "The volume that VASP's r²SCAN+rVV10 gave after the learned potential's quench.", "known_error": "It was 4% from the measured density (root mean square) in 45 oxide glasses and dense films.", "g_per_cm3": 5.51}, "thermal_conductivity": {"method": "Calculated by the harmonic theory of Allen and Feldman, in r²SCAN+rVV10 without spin, by our plane-wave PAW DFT code. That relaxed the cell's atoms again at its volume, to 0.003 eV/Å, and found its force constants by perturbation theory, at 500 eV and Γ. They were interpolated to 4×4×4 wavevectors, with the long-ranged forces of the Born charges. A mode's diffusivity sums its couplings to the others by the heat flux, and we gave that sum's delta function a Gaussian's standard deviation of 1.2 meV, which is four spacings of the lower half of the modes. The modes have Bose–Einstein statistics, and the structure is frozen at every temperature. Anharmonicity, the long free paths of sound waves, any electrons' heat and a film's interfaces are left out.", "known_error": "It usually reads low, and it failed its check on films. For about 55 bulk oxide glasses at room temperature, it gave a median 0.8 of the measured value, and 0.65 to 1.1 for eight in ten. About a quarter of those were measured as diffusivities, which we multiplied by our own heat capacities. For 19 oxide and nitride films the median was 0.8 too, but that range was 0.5 to 1.6, and it predicted the changes between one laboratory's films no better than assuming none. In–Zn and In–Ga–Zn oxides read 0.45 to 0.75, and no oxide of Hf or Zr could be checked. Other temperatures are nearly unchecked, and the cold values can be much lower still, as Si₃N₄'s was at 100 K.", "at_300_k_w_per_m_k": 0.765, "along_x_y_and_z_at_300_k_w_per_m_k": [0.724, 0.717, 0.853], "by_temperature_w_per_m_k": {"100 K": 0.404, "150 K": 0.546, "200 K": 0.645, "250 K": 0.716, "300 K": 0.765, "400 K": 0.826, "500 K": 0.86, "600 K": 0.88}}, "dielectric_response": {"method": "Perturbation theory in r²SCAN+rVV10 by our DFT code, on a shifted 2×2×2 mesh, with the ions' part from the harmonic modes at Γ. One soft mode can dominate that part in a cell.", "known_error": "These weren't themselves checked against measurements. In 356 oxide cells both constants were a median 2% above those of a method in VASP, whose static constant erred by about 25% against measured oxides. That one was 1.6 to 1.8 times too high for five of nine films with much La or Zr, and only 0.4 to 0.6 of the four highest measured constants, those of Nb₂O₅, SrTa₂O₆, LaLuO₃ and a bismuth borate.", "electronic_dielectric_constant": 3.74, "static_dielectric_constant": 12.8, "mean_born_charges_e": {"Al": 2.78, "In": 3.16, "O": -2.01}}, "run_times": ["r²SCAN+rVV10 relaxation, perturbation theory with a field and Allen–Feldman sums in our DFT code (100 atoms): 545 s on 16 vCPUs (AMD EPYC)."]}